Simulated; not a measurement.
{"formula": "CsCl4F", "space_group": "C2/m", "property": "effective masses", "method": {"name": "r²SCAN+rVV10 without spin–orbit coupling or phonons, as the bare bands' conductivity masses, averaged over each edge's carriers at 300 K", "program": "The DFT code and BoltzTraP2 26.3.1", "known_error": "We have no test on bands as narrow as its holes', whose masses depend strongly on the functional, and whose real carriers often hop as small polarons, while in our tests the electrons' masses of 12 semiconductors were 8% off HSE06's."}, "notes": ["A carrier's mass is the harmonic mean over directions.", "The distance to the next band is the least at one k-point, among the states within 0.1 eV of the edge.", "Values are capped at 50 mₑ. A heavier mass is only rough, and the interpolation's noise can make it far too light.", "Coordinates of k are in the reciprocal axes of the conventional cell.", "The remaining notes are on the crystal's structure and ground state.", "The gap of a halide in r²SCAN+rVV10 is typically 25 to 35% too narrow, by our tests."], "structure": {"cell": {"a": 9.625, "b": 5.775, "c": 6.96, "beta": 95.41}, "sites": [["Cs", "2a", 0, 0, 0], ["Cl", "4i", 0.1552, 0, 0.5623], ["Cl", "4i", 0.323, 0, 0.7722], ["F", "2b", 0, 0.5, 0]], "relaxed_in": "r²SCAN+rVV10", "starting_structure": "a calculated one from the Alexandria database"}, "values": {"electron_mass_mₑ": 0.65, "electron_masses_by_direction_mₑ": {"along [101]": 0.22, "along b": 28, "at 18° from [10−1]": "over 50"}, "electron_density_of_states_mass_mₑ": 8.1, "effective_density_of_conduction_states_at_300_K_per_cm3": 5.8e+20, "conduction_bottom_at": "zone-boundary point k = (1, 0, 0)", "distance_to_the_next_conduction_band_eV": 1.56, "hole_mass_mₑ": 4.1, "hole_masses_by_direction_mₑ": {"at 10° from [101]": 1.6, "along b": 17, "at 8° from [10−1]": 25}, "hole_density_of_states_mass_mₑ": 8.4, "effective_density_of_valence_states_at_300_K_per_cm3": 6.1e+20, "valence_top_at": "zone-boundary point k = (0, 0, 0.5)", "distance_to_the_next_valence_band_eV": 0.02}, "ground_state": {"method": "r²SCAN+rVV10", "program": "dft", "energy_above_hull_meV_per_atom": 63, "magnetic_order": "none"}, "notes_on_the_results": {"notes": ["Electrons, whose edge lies at the zone-boundary point k = (1, 0, 0): 0.22 mₑ along [101], 28.0 along b and 480 at 18° from [10−1], with a harmonic mean of 0.65. Their density-of-states mass, with all bands and valleys, is 8.11 mₑ. At the edge's own wavevector, the next band lies 1.76 eV higher. Among the states within 0.1 eV of the edge, that vertical distance falls to about 1.56 eV.", "The interpolation failed our checks on a uniform k-mesh of 288 points, so these masses are from one of 768, with any finer points near the band edges.", "The remaining notes are on the crystal's structure and ground state.", "The crystal's relaxation began in space group C2/c with 12 atoms in the primitive cell, and ended within 0.03 Å of the higher symmetry of space group C2/m."]}, "run_times": {"this_property": ["r²SCAN+rVV10 single point with band energies (6 atoms, 48 k-points, bands at 82 k-points): 21 s on 4 vCPUs (Intel Xeon).", "r²SCAN+rVV10 single point with band energies, 9 runs (6 atoms, 48 k-points): from 7 s (bands at 214 k-points) to 17 s (bands at 320 k-points) on 16 vCPUs, summing to 85 s.", "BoltzTraP2, band interpolation and Boltzmann transport (6 atoms, 5 bands, 603 irreducible k-points): 10 s on 4 vCPUs (AMD EPYC).", "BoltzTraP2, band interpolation and Boltzmann transport (6 atoms, 5 bands, 1,723 irreducible k-points): 23 s on 32 vCPUs (Intel Xeon).", "Together these used 37 vCPU-minutes."]}}